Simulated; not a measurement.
{"formula": "RaLaMgRuO6", "space_group": "I-4", "property": "electric field gradients and quadrupole couplings", "method": {"name": "r²SCAN", "program": "dft", "known_error": "In our tests on 74 crystals, none a known magnet or with a U, 83 quadrupole couplings lay typically 10% from the measured ones, but small ones can be far off, and in four salts with nearly degenerate d orbitals Fe's Mössbauer splittings were mostly 1.6 to 3 times too large."}, "notes": ["The gradients are for atoms at rest. Vzz is the tensor's principal value of largest size. A coupling is the size of eQVzz/h, for the isotope's tabulated quadrupole moment Q (Stone, IAEA, INDC(NDS)-0833, 2021). A site's number counts its element's sites in the structure's order.", "We haven't compared a gradient at Ra with measurement, so the known error doesn't cover it.", "The gradients are those of the magnetic state, whose order, uneven filling of the orbitals or slight distortion can give a site a gradient or an asymmetry that the structure's symmetry forbids. Where it makes a site's atoms differ, the largest is given. An NQR line leaves out the hyperfine field of that order, which would split it.", "The values leave out spin–orbit coupling.", "The remaining notes are on the crystal's structure and ground state.", "Nearly all the compounds of Ra from which the hull is built are copies of like elements' compounds, so a missing competing phase is likelier than usual.", "The magnetic orders were compared without spin–orbit coupling, which is strong on Ru, and can change which is lowest.", "r²SCAN can choose the wrong magnetic order, or give one to a crystal that really has none."], "caution": "The crystal's structure or ground state is in some doubt; see the notes after the results.", "values": {"sites": {"Ra": {"Vzz_1e21_V_per_m2": -11.9, "asymmetry": 0.11}, "La": {"Vzz_1e21_V_per_m2": -10.9, "asymmetry": 0.02, "Vzz_axis": "along c", "isotope": "139La", "quadrupole_coupling_size_MHz": 54.5, "highest_NQR_line_MHz": 11.7}, "Mg": {"Vzz_1e21_V_per_m2": 0.2, "asymmetry": 0.3, "isotope": "25Mg", "quadrupole_coupling_size_MHz": 0.962, "highest_NQR_line_MHz": 0.284}, "Ru": {"Vzz_1e21_V_per_m2": -0.77, "asymmetry": 0.12, "isotope": "101Ru", "quadrupole_coupling_size_MHz": 8.58, "highest_NQR_line_MHz": 2.57}, "O1": {"Vzz_1e21_V_per_m2": 6.04, "asymmetry": 0.71, "isotope": "17O", "quadrupole_coupling_size_MHz": 3.74, "highest_NQR_line_MHz": 1.04}, "O2": {"Vzz_1e21_V_per_m2": 6.44, "asymmetry": 0.47, "isotope": "17O", "quadrupole_coupling_size_MHz": 3.99, "highest_NQR_line_MHz": 1.15}}}, "structure": {"cell": {"a": 5.648, "c": 8.133}, "sites": [["Ra", "2a", 0, 0, 0], ["La", "2b", 0, 0, 0.5], ["Mg", "2c", 0, 0.5, 0.25], ["Ru", "2d", 0, 0.5, 0.75], ["O", "4f", 0, 0.5, 0.5084], ["O", "8g", 0.2017, 0.2176, 0.7312]], "relaxed_in": "r²SCAN", "starting_structure": "a guess, made by putting other elements into another crystal's structure, with its cell estimated from like compounds, by learned potentials and a fit to DFT's volumes"}, "ground_state": {"method": "r²SCAN", "program": "dft", "energy_above_hull_meV_per_atom": 48, "magnetic_order": "antiferromagnetic"}, "notes_on_the_results": {"notes": ["The remaining notes are on the crystal's structure and ground state.", "Without a U, the gap in r²SCAN of a compound with moments on an open d shell can be several times too narrow."]}, "run_times": {"this_property": ["r²SCAN single point with electric field gradients (20 atoms, 150 k-points, spin-polarised): 33 s on 16 vCPUs (Intel Xeon)."]}}